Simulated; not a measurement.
{"formula": "TlV5S8", "space_group": "Cm", "property": "barrier to an ion's migration", "of": {"ion": "S", "charge": -2, "mechanism": "vacancy", "path": "the easiest"}, "method": {"name": "r²SCAN in a supercell, on paths from nudged elastic bands in the learned potential PET-OMat", "program": "The DFT code, with UPET 0.3.1 and ASE 3.30 for the paths", "known_error": "For doubly charged ions in magnets we have compared only two barriers with measurements, and r²SCAN+U was within the measured range for Co in CoO, and 0.4 eV above it for Ni in NiO, where half of that came from a saddle that ended in a higher electronic state."}, "notes": ["The values leave out spin–orbit coupling.", "The remaining notes are on the crystal's structure and ground state.", "r²SCAN can choose the wrong magnetic order, or give one to a crystal that really has none."], "caution": "Some of these results are doubtful; see the notes after them.", "structure": {"cell": {"a": 17.69, "b": 3.495, "c": 8.598, "beta": 105.21}, "sites": [["Tl", "2a", 0, 0, 0], ["V", "2a", 0.1534, 0, 0.4715], ["V", "2a", 0.2067, 0, 0.8414], ["V", "2a", 0.4902, 0, 0.4981], ["V", "2a", 0.7841, 0, 0.1401], ["V", "2a", 0.8462, 0, 0.5097], ["S", "2a", 0.0718, 0, 0.6522], ["S", "2a", 0.2594, 0, 0.3322], ["S", "2a", 0.3327, 0, 0.0032], ["S", "2a", 0.4116, 0, 0.6785], ["S", "2a", 0.5799, 0, 0.3169], ["S", "2a", 0.6586, 0, 0.9797], ["S", "2a", 0.7372, 0, 0.6525], ["S", "2a", 0.9214, 0, 0.3272]], "relaxed_in": "r²SCAN", "starting_structure": "a measured one from the Crystallography Open Database"}, "values": {"barrier_eV": null}, "ground_state": {"method": "r²SCAN", "program": "dft", "energy_above_hull_meV_per_atom": 0, "magnetic_order": "ferrimagnetic"}, "notes_on_the_results": {"notes": ["No barrier is given, since with the charge of S as a simple ion, the supercell of one of the vacancy's forms has no gap left, so either that isn't its charge or the supercell is too small.", "The search ran in the learned potential PET-OMat, in a supercell of 56 atoms that repeats every 10.3 Å, with the crystal's lattice held. The vacancy is made by removing S²⁻, against a uniform background charge. The crystal's gap is too narrow to tell whether the vacancy keeps that charge, or passes some of it to the bands.", "In PET-OMat the perfect supercell is slightly unstable: relaxed from small random shifts, its atoms end up to 0.23 Å from their sites, and its energy falls by 3.3 meV per atom, or 0.18 eV in all. The hops are those of the distorted supercell, with one of each kind standing for the rest.", "As the potential relaxes it in this supercell, without DFT, the vacancy can rest in several forms. The lowest turned up only along one of the paths, and is at S5. Another, which is 0.14 eV higher, is at S5. Another, which is 0.14 eV higher, is at S4. Another, which is 0.38 eV higher, is at S6. Another, which is 0.40 eV higher, is at S3. In r²SCAN, the form that turned up along a path is the lowest, and S5 is 0.29 eV higher, S4 is 0.74 eV higher and S6 is 1.64 eV higher.", "Energies are counted from the vacancy's lowest form, and the potential's values, in the same supercell, are in brackets. Those values and all of the potential's other figures below come from structures that the potential relaxed and DFT didn't. The vacancy's hop calculated in r²SCAN is one from S4 to S4, of 3.49 Å along b, with its saddle at 1.81 eV (1.22).", "DFT's steps broke off before they had settled the form that is 0.29 eV higher, the form that is 0.74 eV higher and the saddle at 1.81 eV, so each of those energies is only the last step's, and is no result. The potential's own energies, on structures that it relaxed and DFT didn't, give 1.22 eV in this supercell. Taken as they stand, DFT's give a path along b at 1.81 eV. That figure comes from a run that broke down, so it is no result.", "In the supercell the potential has 1.22 eV for the saddle that limits its own easiest path, and on the same structures, with no atom moved, a second potential, MACE-MPA-0, has 1.05 eV.", "The remaining notes are on the crystal's structure and ground state.", "Its volume ends 8% larger than in the measured structure from which it began, which is beyond the usual error.", "The crystal's relaxation began in space group C2 with 14 atoms in the primitive cell, and didn't keep that symmetry.", "Calculated moments can open a gap as narrow as this crystal's in one that is really a metal, as r²SCAN's do in TaSe₂, though a real gap may also be wider."]}, "run_times": {"this_property": ["The learned potential PET-OMat, relaxations and nudged elastic bands for a vacancy's hops, then single points of the smaller cell in MACE-MPA-0 (55 atoms, at least 42 paths, minima and saddles relaxed again with 279 atoms): 24 min on 16 vCPUs (AMD EPYC).", "The learned potential PET-OMat, finite-difference Hessian to precondition DFT's steps, 5 runs (55 atoms): 26 to 30 s each on 4 vCPUs (Intel Xeon), summing to 2.3 min.", "r²SCAN single point, 54 runs (55 atoms, 8 k-points, spin-polarised, charged cell): 20 s to 2.2 min each on 16 vCPUs, summing to 50 min.", "Together these used 20 vCPU-hours."]}}